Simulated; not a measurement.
{"formula": "La4NiGa3", "space_group": "Pmm2", "property": "plasma frequency and Fermi velocity", "method": {"name": "r²SCAN", "program": "The DFT code and BoltzTraP2 26.3.1", "known_error": "In our tests on 28 metals, its plasma frequencies missed the measured ones by 13% in the median and were mostly too high, most of all in the magnets Fe and FeSn, at 1.7 and 2.6 times the measured."}, "notes": ["BoltzTraP2 interpolated the bands from 424 irreducible k-points. The sums over the Fermi surface are at 300 K, without spin–orbit coupling. The plasma frequency is Drude's, unscreened. All electrons are taken to have one mean free path λ, which isn't calculated. Correlations that make electrons heavier are left out."], "values": {"plasma_frequency_eV": 2.36, "rms_fermi_velocity_1e5_m_per_s": 2.49, "resistivity_times_mean_free_path_1e-16_ohm_m2": 24.7, "lowest_plasma_frequency_eV": 2.17, "highest_plasma_frequency_eV": 2.6, "resistivity_times_mean_free_path_along_best_axis_1e-16_ohm_m2": 21.4, "resistivity_times_mean_free_path_along_worst_axis_1e-16_ohm_m2": 28.4}, "structure": {"cell": {"a": 4.316, "b": 4.599, "c": 10.657}, "sites": [["La", "1a", 0, 0, 0], ["La", "1b", 0, 0.5, 0.4509], ["La", "1c", 0.5, 0, 0.6876], ["La", "1d", 0.5, 0.5, 0.1871], ["Ni", "1a", 0, 0, 0.2681], ["Ga", "1b", 0, 0.5, 0.7618], ["Ga", "1c", 0.5, 0, 0.3818], ["Ga", "1d", 0.5, 0.5, 0.901]], "relaxed_in": "r²SCAN", "starting_structure": "a calculated one from the Alexandria database"}, "ground_state": {"method": "r²SCAN", "program": "dft", "energy_above_hull_meV_per_atom": 40, "magnetic_order": "none"}, "notes_on_the_results": {"notes": ["The plasma frequency is 2.60 eV along a, 2.29 along b and 2.17 along c, with a root mean square of 2.36. On their own k-mesh, these sums have 0.91 states per eV and atom at the Fermi level.", "The resistivity times λ is 21.4 × 10⁻¹⁶ Ω m² along a, 25.2 along b and 28.4 along c, with a harmonic mean of 24.7."]}, "run_times": {"this_property": ["r²SCAN single point with band energies (8 atoms, 210 k-points, bands at 72 k-points): 47 s on 4 vCPUs (AMD EPYC).", "r²SCAN single point with band energies, 4 runs (8 atoms, 210 k-points): from 22 s (bands at 189 k-points) to 39 s (bands at 320 k-points) on 16 vCPUs (AMD EPYC), summing to 2.2 min.", "BoltzTraP2, band interpolation and Boltzmann transport, 3 runs (8 atoms, 8 bands): from 3 s (72 irreducible k-points) to 3 s (424 irreducible k-points) on 4 vCPUs (Intel Xeon), summing to 9 s.", "Together these used 39 vCPU-minutes."]}}